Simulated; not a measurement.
{"title": "Selective deposition: Hf(NMe₂)₄ [tetrakis(dimethylamido)hafnium] on a layer of the inhibitor IMe [1,3-dimethylimidazol-2-ylidene] on amorphous HfO₂ with 6.7 OH per nm²", "layer": {"each_molecule_binds_by": "IMe + H* → C₅H₉N₂*", "molecules_in_the_full_cell": 1, "molecules_per_nm2": 0.8, "note": "The layer is taken as given here, whether or not it would form and last at a process's temperature."}, "notation": "A star marks what is bound to the surface, and an inhibitor's group is written as its formula in square brackets.", "series": [{"series": "Selective deposition: Hf(NMe₂)₄ [tetrakis(dimethylamido)hafnium] on a layer of IMe [1,3-dimethylimidazol-2-ylidene] on each surface", "what_changes": "the surface"}, {"series": "Selective deposition: each precursor on a layer of IMe [1,3-dimethylimidazol-2-ylidene] on amorphous HfO₂ with 6.7 OH per nm²", "what_changes": "the precursor"}, {"series": "Selective deposition: Hf(NMe₂)₄ [tetrakis(dimethylamido)hafnium] on a layer of each inhibitor on amorphous HfO₂ with 6.7 OH per nm²", "what_changes": "the inhibitor"}], "method": {"slab": "The slab was cut from a glass that the learned potential PET-MAD-S 1.6 quenched from the melt, and that r²SCAN+rVV10 relaxed to zero stress. Its lower part is held, and carries three split water molecules. That potential placed the water, and annealed the slab, and r²SCAN+rVV10 then chose among several forms. Learned potentials proposed the layer's packing. For this record DFT relaxed all but the 49 held atoms of the slab's 120 (Hf₂₈C₅H₂₂N₂O₆₃), in a periodic cell of 11.05 by 10.82 Å at 92° (1.19 nm²) that is 32.5 Å high.", "dft": "Plane-wave PAW DFT, with a cutoff of 540 eV (around which the plane waves fade out), the Γ point alone, Gaussian smearing of 0.01 eV and a dipole correction. Each gas is one molecule in a box, at the same cutoff. Structures were converged on r²SCAN+rVV10's own forces, to 0.05 eV/Å, or at worst 0.1, unless a doubt says otherwise, by our optimiser, in which a learned potential only chooses the next point. Each energy is then a single point with a search for lower electronic states, magnetic ones included. The values in HSE06-D3(BJ), optB88-vdW, rev-vdW-DF2 and ωB97M-V are such single points on r²SCAN+rVV10's structures, and not those methods' own minima or saddles.", "search": "The structures were proposed by the potential PET-MAD (PET-MAD-S 1.6, learned from r²SCAN without spin), with D3(BJ) added. For binding, the whole precursor was dropped on the layer from up to 32 starts, and the lowest were briefly annealed with the layer. A reaction's own start counts as bound too, unless the potential's way in to it has a hump that would hinder it. A lower start behind such a hump is noted, or listed as a reaction if it binds by over 1.8 eV. Each search's energies count from the lowest, in DFT, of a few forms of the layer alone, among them any lower one that it had itself made. These reactions were searched, unless a note says otherwise: the sort that is fastest on the clean face and up to two others, at the roomiest places that the layer leaves, and the likeliest of a few sorts of attack on the inhibitor. For each, the precursor was lowered into the layer from up to 32 starts, held with its bonds half made, and annealed. The lowest structures were climbed to saddles, or scanned along those bonds. Where the top was low, the precursor was also drawn back out by stages, to look for a higher point on its way in. DFT then converged the best path's top and its products, but didn't follow the path between them. A saddle has a negative curvature in DFT along the reacting bonds, and may have soft unstable motions besides. Where none was reached, the top is a structure that springs held, without the springs' energy, which can lie above or below the true saddle. Where the way in has a top too, the values are for the one whose free energy at 500 K is estimated to be higher, and each rate takes whichever is higher by its own method and temperature. A second learned potential also annealed some of the best structures, and its structure is used where DFT found that clearly lower. A lower pose or path, or another reaction altogether, may exist.", "states": "All of these are r²SCAN+rVV10's, unless a key names another method. An atom's number is its place in the cell, and a bonded neighbour is any atom within about 1.3 times the sum of the covalent radii, which at a saddle can be a mere contact. Energies count from the surface before the step, with any arriving gas far away. A slab's gap and edges are those of the whole thin slab at its k-points, surface states and underside included, so they aren't the material's own. The dipole is the whole cell's, and is positive where its positive end is on top. The room above a site is the mean distance to the inhibitors' nearest heavy atom from points 1.5, 3 and 4.5 Å above it, each counted up to 6 Å. Positions are those of the precursor and the atoms that hold it, with the vacuum along +z.", "rates": "Rates are by transition-state theory, from each named method's energies on r²SCAN+rVV10's structures, with a value for each temperature. The spread is the range of the methods' logarithms. rev-vdW-DF2 and optB88-vdW are close kin, so their agreement shows little. Gases are ideal, with their translation, rigid rotation, symmetry number and spin. Estimated vibrations come from a rule of ours, which turns a gas's rigid motions into soft vibrations and is fitted to calculated ones, so their prefactors are only typical ones. On 919 calculated states, most of them outside that fit, it misses the free energy's thermal part by 12% on average (about 13-fold in a rate at 280 °C), and by far more with bulky ligands, so it's shifted to match a like calculated state where there is one. For a bulky precursor that is bonded or reacting on an insulator's layer, that shift instead comes from fits of ours to how tightly its structure is held, made on about 4,000 calculated states. With each face left out in turn, they miss those states' thermal part by 5% on average (about threefold in a rate at 250 °C). They're less sure in the most crowded states, and at a top that is no saddle. Every site is taken to cover 0.2 nm², to match the calculated one, to ignore its neighbours and to trap each molecule that strikes it while it's empty. Desorption follows from that by detailed balance. “At once” marks a constant over kT/h, about 10¹³ s⁻¹, where this theory fails and no spread is given. A reaction's rate is how fast an unreacted site is converted for good, if that were its only reaction. A product can fall back until its by-product leaves, or until a further step uses it up, which is assumed to take a second. Only the time that a site spends unreacted is counted, so a rate can exceed that step's. The rate includes the wait for a molecule, so it can't exceed the collisions, and methods that all reach that limit may still differ on the barrier. Tunnelling, other conformers and a weakly bound molecule's free gliding are left out, so the spread isn't the whole error. These are single steps on an ideal face, and not rates of growth."}, "known_errors": ["This method's transition states missed our check against measurements: r²SCAN+rVV10 put 18 of 19, mostly of small molecules on silicon and metals, lower against the gas than experiments do, and was off by 0.38 eV on average (76% of their mean size, or 3.7 decades in a rate at 250 °C), and rev-vdW-DF2 by 0.30 eV (59%). A second check judged r²SCAN+rVV10's mean errors by pass marks that we fixed beforehand. Its measurements are mostly of small molecules, and its desorptions mostly of weakly bound ones, near 200 K. The 55 free-energy barriers to desorption from metals were 22% off, mostly too high, which passes, but is no better than guessing one value for all (rev-vdW-DF2 was 30% off, mostly too low, and misses). Without Au and Ag r²SCAN+rVV10's error is 32%, which would miss. The 31 on bare oxides and graphite were 18% off, which passes (rev-vdW-DF2 was 29% off, and misses). The 20 prefactors of desorption were 1.5 decades off, mostly too high, which only just passes, but is no better than guessing one value for all. The 16 free-energy barriers to a first reaction on metals were 26% off, mostly too low, which misses (rev-vdW-DF2 was 26% off, mostly too low, and misses). The 14 free-energy barriers to a layer's decomposition on metals were 51% off, mostly too high, which misses, and is no better than guessing one value for all (rev-vdW-DF2 was 50% off, and misses). The worst was four times too high, in a perfect layer that left its fragments no free site, and 3 more layers gave no value. The 10 chances that a precursor reacts at a collision were 4.2 decades off, too high in 8, which misses, and is no better than guessing one value for all (rev-vdW-DF2 was 4.0 decades off, too high in 8, and misses). About half of those references are our estimates from the dose that saturates a face, whereas the calculation is for its best site. The 12 chances that H₂ or CH₄ reacts at a collision with a metal were 1.6 decades off, too high in 12, which passes (rev-vdW-DF2 was 1.0 decades off, too high in 10, and passes). The 43 full layers' densities were 27% off, which misses. On metals the outcome was right for 42 of 43 molecules that react on heating, and 18 of 27 that leave whole, which misses. Another 5 of its slowest cases hadn't ended. No rate was checked for a precursor of Mo, Ru or Hf, on a native oxide, or for any precursor on a layer.", "The layer is one packing in a small periodic cell, on an ideal slab, and a missing molecule repeats in every cell. A real layer has a range of gaps, and boundaries and dirt, and can spread aside to make room. A co-reactant can also change it, as by hydrolysing a silane's remaining ligands. So these numbers don't say whether a real film grows. No barrier in a layer has been checked against a measurement.", "Forty cases on layers were searched again, from another seed and with twice the effort. In r²SCAN+rVV10, 76 bound states moved by 0.06 eV on average (5% of the binding), and three were lower by 0.2 to 0.9 eV. 126 reactions' tops moved by 0.15 eV (13% of their mean distance from the gas's level): 12 were lower by 0.2 to 1.3 eV, and 14 higher by 0.2 to 1.0. So the fastest rate at 250 °C moved over a hundredfold on 17 of 75 faces. Both searches share their potentials and their rules for sites, and can miss the same path.", "Outside the rates, energies are electronic ones, extrapolated to no smearing, with no zero-point, thermal or entropy terms and no spin–orbit coupling. They hold for this slab and coverage, and the slab's size wasn't varied for this case.", "These are calculated steps on ideal slabs, and no forecast of whether or where a film grows, even where the methods agree. A rule that we built on such steps called 22 of 50 published cases of selective deposition rightly (44%), where always saying “no selectivity” gets 25."], "doubts": ["This is one patch of 1.2 nm² of one glass, whose sites differ from each other and from other patches'."], "on_the_full_layer": {"the_layer_alone": {"room_above_the_roomiest_site_Å": 5.3, "gap_eV": {"r²SCAN+rVV10": 3.44, "HSE06-D3(BJ)": 4.46}, "band_edges_from_the_vacuum_eV": {"r²SCAN+rVV10": {"highest_filled": -4.9, "lowest_empty": -1.46}, "HSE06-D3(BJ)": {"highest_filled": -5.57, "lowest_empty": -1.12}}, "dipole_e_Å": 1.06}, "binding": {"doubts": ["Some of these results are doubtful; see the notes after them."], "value": {"quantity": "adsorption energy of the whole precursor, which is negative where it binds", "eV": {"r²SCAN+rVV10": -2.17, "HSE06-D3(BJ)": -2.13, "optB88-vdW": -2.13, "rev-vdW-DF2": -1.68, "ωB97M-V": -2.4}, "agreement": "The slab's 5 methods with dispersion agree on the sign, and span 0.72 eV, or 33% of r²SCAN+rVV10's value."}, "held_by": "bonding of its Hf to the face's O and bonding of its N to the face's Hf", "shortest_distances_Å": {"its Hf to the face's O": 2.14, "its N to the face's Hf": 2.26}, "height_of_its_Hf_above_the_undisturbed_layer's_highest_heavy_atom_Å": 1.1, "bader_charge_of_the_bound_molecule_e": 0.02, "notes_on_the_results": {"doubts": ["The bound precursor comes within 2.8 Å of its periodic image, so its energy includes that contact."]}}, "reactions": [{"sort": "exchange of its NMe₂ with the face's O–H", "equation": "O–H* + Hf(NMe₂)₄ → O–Hf(NMe₂)₃* + HNMe₂", "outcome": "DFT converged a saddle, which in the learned potential leads from the whole precursor to the products. On the way in between the inhibitors, the potential found no hump that lay above both its own top of the reaction and a level 1.1 eV under the gas.", "values": [{"quantity": "energy of the saddle, from the layer and the gas apart", "eV": {"r²SCAN+rVV10": -2.05, "HSE06-D3(BJ)": -1.98, "optB88-vdW": -1.99, "rev-vdW-DF2": -1.6, "ωB97M-V": -2.14}, "agreement": "The slab's 5 methods with dispersion agree on the sign, and span 0.54 eV, or 26% of r²SCAN+rVV10's value."}, {"quantity": "barrier, from the bound precursor to the saddle", "eV": {"r²SCAN+rVV10": 0.12, "HSE06-D3(BJ)": 0.15, "optB88-vdW": 0.14, "rev-vdW-DF2": 0.08, "ωB97M-V": 0.27}, "agreement": "The slab's 5 methods with dispersion span 0.19 eV, or 158% of r²SCAN+rVV10's value."}, {"quantity": "that top less the same reaction's on the clean face, each from its own reactants apart, in its own cell and at its own best site, which needn't be the same one", "eV": {"r²SCAN+rVV10": 0.0, "HSE06-D3(BJ)": 0.07, "optB88-vdW": 0.03, "rev-vdW-DF2": 0.07, "ωB97M-V": -0.01}, "agreement": "The slab's 5 methods with dispersion lie on both sides of zero, and span 0.08 eV."}, {"quantity": "reaction energy with all the products on the surface, from the layer and the gas apart", "eV": {"r²SCAN+rVV10": -3.38, "HSE06-D3(BJ)": -3.37, "optB88-vdW": -3.35, "rev-vdW-DF2": -2.88, "ωB97M-V": -3.63}, "agreement": "The slab's 5 methods with dispersion agree on the sign, and span 0.75 eV, or 22% of r²SCAN+rVV10's value."}, {"quantity": "reaction energy with its last product in the gas, from the layer and the gas apart", "eV": {"r²SCAN+rVV10": -2.26, "HSE06-D3(BJ)": -2.32, "optB88-vdW": -2.22, "rev-vdW-DF2": -1.9, "ωB97M-V": -2.42}, "agreement": "The slab's 5 methods with dispersion agree on the sign, and span 0.52 eV, or 23% of r²SCAN+rVV10's value."}], "states": [{"state": "the reaction's top", "energy_eV": -2.05, "lengths_Å": {"H95–N123": 1.39, "Hf121–O94": 2.7, "O94–H95": 1.16, "Hf121–N123": 2.18}, "height_of_its_Hf_above_the_undisturbed_layer's_highest_heavy_atom_Å": 1.3, "bonded_neighbours_Å": {"O94": "H95 1.16, Hf84 2.11, Hf55 2.23, Hf121 2.70", "H95": "O94 1.16", "Hf121": "N141 2.03, N150 2.08, N123 2.18, N132 2.19, O102 2.12, O94 2.70", "N123": "C124 1.46, C122 1.46, Hf121 2.18"}, "bader_charges_e": {"O94": -1.36, "H95": 0.57, "Hf121": 2.53, "N123": -1.23}, "gap_eV": {"r²SCAN+rVV10": 2.79, "HSE06-D3(BJ)": 3.8}, "dipole_e_Å": 1.01}, {"state": "the products on the surface", "energy_eV": -3.38, "lengths_Å": {"H95–N123": 1.03, "Hf121–O94": 2.12, "O94–H95": 2.93, "Hf121–N123": 2.39}, "height_of_its_Hf_above_the_undisturbed_layer's_highest_heavy_atom_Å": 0.8, "bonded_neighbours_Å": {"O94": "Hf84 2.04, Hf121 2.12, Hf55 2.22", "H95": "N123 1.03", "Hf121": "N150 2.08, N141 2.09, N132 2.21, N123 2.39, O94 2.12, O102 2.16", "N123": "H95 1.03, C122 1.47, C124 1.47, Hf121 2.39"}, "bader_charges_e": {"O94": -1.36, "H95": 0.42, "Hf121": 2.59, "N123": -1.12}, "gap_eV": {"r²SCAN+rVV10": 2.59, "HSE06-D3(BJ)": 3.59}, "dipole_e_Å": 0.9}, {"state": "the surface without what leaves", "energy_eV": -2.26, "lengths_Å": {"Hf121–O94": 1.94}, "height_of_its_Hf_above_the_undisturbed_layer's_highest_heavy_atom_Å": 0.5, "bonded_neighbours_Å": {"O94": "Hf121 1.94, Hf84 2.05, Hf55 2.35", "Hf121": "O94 1.94, O102 2.15, N150 2.08, N141 2.09, N132 2.20"}, "bader_charges_e": {"O94": -1.33, "Hf121": 2.54}, "gap_eV": {"r²SCAN+rVV10": 2.62, "HSE06-D3(BJ)": 3.62}, "dipole_e_Å": 0.92}], "positions_Å": {"the reaction's top": "Hf55 4.10 4.85 17.05; Hf84 1.92 6.82 15.48; O94 2.84 6.66 17.37; H95 3.17 7.62 17.93; O102 5.22 5.96 18.55; Hf121 3.68 6.44 19.93; C122 4.75 9.15 19.12; N123 3.49 8.42 19.02; C124 2.37 9.28 19.42; H125 5.56 8.58 18.65; H126 4.67 10.11 18.60; H127 5.05 9.36 20.16; H128 2.60 10.32 19.18; H129 2.16 9.24 20.50; H130 1.47 8.99 18.89; C131 4.15 3.44 19.91; N132 3.31 4.41 19.20; C133 1.93 3.96 19.27; H134 4.05 2.44 19.45; H135 5.20 3.73 19.85; H136 3.86 3.35 20.97; H137 1.30 4.63 18.69; H138 1.55 3.95 20.30; H139 1.85 2.95 18.85; C140 6.18 5.97 21.77; N141 4.90 6.61 21.54; C142 4.64 7.65 22.52; H143 6.19 5.44 22.74; H144 7.00 6.70 21.79; H145 6.39 5.25 20.99; H146 3.70 8.16 22.29; H147 4.55 7.24 23.54; H148 5.44 8.40 22.54; C149 0.56 6.73 20.12; N150 1.80 6.55 20.83; C151 1.53 6.26 22.22; H152 -0.11 5.87 20.25; H153 0.00 7.61 20.49; H154 0.72 6.87 19.05; H155 2.46 6.06 22.77; H156 1.02 7.09 22.72; H157 0.88 5.37 22.33"}}, {"sort": "a reaction in which the face's O–H bond parts", "equation": "Hf(NMe₂)₄ → HfC₈H₂₄N₄(H)*, with what it took from the face in brackets", "outcome": "DFT converged a saddle, which in the learned potential leads from the whole precursor to the products. On the way in between the inhibitors, the potential found no hump that lay above both its own top of the reaction and a level 1.1 eV under the gas.", "doubts": ["Some of these results are doubtful; see the notes after them."], "values": [{"quantity": "energy of the saddle, from the layer and the gas apart", "eV": {"r²SCAN+rVV10": -1.34, "HSE06-D3(BJ)": -1.42, "optB88-vdW": -1.42, "rev-vdW-DF2": -1.11, "ωB97M-V": -1.27}, "agreement": "The slab's 5 methods with dispersion agree on the sign, and span 0.31 eV, or 23% of r²SCAN+rVV10's value."}, {"quantity": "barrier, from the bound precursor to the saddle", "eV": {"r²SCAN+rVV10": 0.82, "HSE06-D3(BJ)": 0.71, "optB88-vdW": 0.71, "rev-vdW-DF2": 0.57, "ωB97M-V": 1.13}, "agreement": "The slab's 5 methods with dispersion span 0.56 eV, or 68% of r²SCAN+rVV10's value."}, {"quantity": "reaction energy with all the products on the surface, from the layer and the gas apart", "eV": {"r²SCAN+rVV10": -2.46, "HSE06-D3(BJ)": -2.49, "optB88-vdW": -2.54, "rev-vdW-DF2": -2.17, "ωB97M-V": -2.48}, "agreement": "The slab's 5 methods with dispersion agree on the sign, and span 0.37 eV, or 15% of r²SCAN+rVV10's value."}], "states": [{"state": "the reaction's top", "energy_eV": -1.34, "lengths_Å": {"N150–H103": 1.51, "O102–H103": 1.08}, "height_of_its_Hf_above_the_undisturbed_layer's_highest_heavy_atom_Å": 1.9, "bonded_neighbours_Å": {"O102": "H103 1.08, Hf55 2.11, Hf121 2.12", "H103": "O102 1.08, Hf121 2.21", "N150": "C149 1.45, C151 1.45, Hf121 2.26"}, "bader_charges_e": {"O102": -1.34, "H103": 0.57, "N150": -1.24}, "gap_eV": {"r²SCAN+rVV10": 2.81, "HSE06-D3(BJ)": 3.79}, "dipole_e_Å": 0.95}, {"state": "the products on the surface", "energy_eV": -2.46, "lengths_Å": {"N150–H103": 1.02, "O102–H103": 2.28}, "height_of_its_Hf_above_the_undisturbed_layer's_highest_heavy_atom_Å": 1.8, "bonded_neighbours_Å": {"O102": "Hf121 1.93, Hf55 2.02", "H103": "N150 1.02", "N150": "H103 1.02, C149 1.46, C151 1.47, Hf121 2.54"}, "bader_charges_e": {"O102": -1.31, "H103": 0.4, "N150": -1.1}, "gap_eV": {"r²SCAN+rVV10": 3.02, "HSE06-D3(BJ)": 3.94}, "dipole_e_Å": 1.18}], "notes_on_the_results": {"doubts": ["Bonds that the equation doesn't show have changed in the products on the surface (Hf121–N150 parted), and its energy includes that."]}}], "not_searched": ["No attack on the inhibitor was searched, since none of the usual sorts suits it and this precursor.", "The clean face's reaction Hf(NMe₂)₄ → Hf(NMe₂)₃* + NMe₂* wasn't searched here."], "rates": {"celsius": [150, 250, 350], "gas_pressure_Pa": 10, "log10_collisions_with_a_site_per_second": [4.1, 4.1, 4.0], "the_whole_molecule": {"vibrations": "estimated", "entropy_of_adsorption_J_per_mol_K_at_250_C_and_1_bar": -291, "desorption": {"log10_prefactor_per_second_at_250_C": 23.1, "arrhenius_activation_energy_eV_at_250_C": {"r²SCAN+rVV10": 2.05, "rev-vdW-DF2": 1.56, "optB88-vdW": 2.01, "HSE06-D3(BJ)": 2.02, "ωB97M-V": 2.29}, "log10_rate_constant_per_second": {"r²SCAN+rVV10": [-1.4, 3.3, 6.5], "rev-vdW-DF2": [4.4, 8.0, 10.4], "optB88-vdW": [-0.9, 3.7, 6.8], "HSE06-D3(BJ)": [-1.0, 3.6, 6.7], "ωB97M-V": [-4.2, 1.0, 4.5], "spread": [8.6, 7.0, 5.9]}}, "log10_share_of_sites_taken_if_it_did_not_react": {"r²SCAN+rVV10": [0.0, -0.1, -2.4], "rev-vdW-DF2": [-0.5, -3.9, -6.3], "optB88-vdW": [0.0, -0.1, -2.7], "HSE06-D3(BJ)": [0.0, -0.1, -2.7], "ωB97M-V": [0.0, 0.0, -0.6], "spread": [0.5, 3.9, 5.7]}}, "reactions": [{"equation": "O–H* + Hf(NMe₂)₄ → O–Hf(NMe₂)₃* + HNMe₂", "vibrations": "estimated", "over_its_transition_state_from_the_bound_molecule": {"log10_prefactor_per_second_at_250_C": 12.9, "arrhenius_activation_energy_eV_at_250_C": {"r²SCAN+rVV10": 0.07, "rev-vdW-DF2": 0.03, "optB88-vdW": 0.09, "HSE06-D3(BJ)": 0.11, "ωB97M-V": 0.22}, "log10_rate_constant_per_second": {"r²SCAN+rVV10": [12.1, 12.2, 12.4], "rev-vdW-DF2": [12.5, 12.6, 12.7], "optB88-vdW": [11.8, 12.0, 12.2], "HSE06-D3(BJ)": [11.7, 11.9, 12.1], "ωB97M-V": [10.3, 10.8, 11.2], "spread": [2.2, 1.8, 1.5]}}, "log10_reverse_rate_constant_per_second": {"r²SCAN+rVV10": [-0.8, 2.0, 3.8], "rev-vdW-DF2": [-0.2, 2.5, 4.3], "optB88-vdW": [-1.1, 1.7, 3.6], "HSE06-D3(BJ)": [-1.4, 1.4, 3.4], "ωB97M-V": [-2.7, 0.4, 2.5], "spread": [2.5, 2.1, 1.8]}, "desorption_of_its_by_product": {"log10_prefactor_per_second_at_250_C": 18.7, "arrhenius_activation_energy_eV_at_250_C": {"r²SCAN+rVV10": 1.0, "rev-vdW-DF2": 0.85, "optB88-vdW": 1.0, "HSE06-D3(BJ)": 0.93, "ωB97M-V": 1.09}, "log10_rate_constant_per_second": {"r²SCAN+rVV10": [6.8, 9.1, 10.6], "rev-vdW-DF2": [8.6, 10.5, 11.8], "optB88-vdW": [6.8, 9.1, 10.6], "HSE06-D3(BJ)": [7.7, 9.8, 11.2], "ωB97M-V": [5.7, 8.2, 9.9], "spread": [2.9, 2.3, 1.9]}}, "log10_chance_that_a_colliding_molecule_reacts_before_it_leaves": {"r²SCAN+rVV10": [0.0, 0.0, 0.0], "rev-vdW-DF2": [0.0, 0.0, 0.0], "optB88-vdW": [0.0, 0.0, 0.0], "HSE06-D3(BJ)": [0.0, 0.0, 0.0], "ωB97M-V": [0.0, 0.0, 0.0], "spread": [0.0, 0.0, 0.0]}, "log10_rate_per_site_per_second_if_it_were_the_only_reaction": {"r²SCAN+rVV10": [4.1, 4.1, 4.0], "rev-vdW-DF2": [4.1, 4.1, 4.0], "optB88-vdW": [4.1, 4.1, 4.0], "HSE06-D3(BJ)": [4.1, 4.1, 4.0], "ωB97M-V": [4.1, 4.1, 4.0], "spread": [0.0, 0.0, 0.0]}}, {"equation": "Hf(NMe₂)₄ → HfC₈H₂₄N₄(H)*, with what it took from the face in brackets", "note": "By r²SCAN+rVV10 at 250 °C its product mostly falls back, so its rate rests on the assumed further step, and would be higher if that is quicker.", "vibrations": "estimated", "over_its_transition_state_from_the_bound_molecule": {"log10_prefactor_per_second_at_250_C": 15.2, "log10_rate_constant_per_second": {"r²SCAN+rVV10": [6.1, 7.8, 9.0], "rev-vdW-DF2": [9.1, 10.2, 11.0], "optB88-vdW": [7.4, 8.9, 9.9], "HSE06-D3(BJ)": [7.5, 8.9, 9.9], "ωB97M-V": [2.4, 4.8, 6.5], "spread": [6.7, 5.4, 4.5]}}, "log10_rate_per_site_per_second_if_it_were_the_only_reaction": {"r²SCAN+rVV10": [3.9, 3.5, 0.9], "rev-vdW-DF2": [4.1, 1.7, -1.4], "optB88-vdW": [4.1, 4.0, 1.6], "HSE06-D3(BJ)": [4.1, 3.9, 1.2], "ωB97M-V": [1.6, 1.6, 1.0], "spread": [2.5, 2.4, 3.0]}}]}}, "run_times": ["annealing of the layer with the learned potential PET-MAD and D3(BJ) (120 atoms): 295 s on 16 vCPUs (Intel Xeon).", "search for the precursor's poses on the layer with the learned potential PET-MAD and D3(BJ) (157 atoms): 1,040 s on 16 vCPUs (Intel Xeon).", "search for the precursor's reaction in the layer with the learned potential PET-MAD and D3(BJ), 2 runs (157 atoms): 2,232 to 2,247 s each on 16 vCPUs (Intel Xeon).", "r²SCAN+rVV10 relaxation of a molecule in the DFT code, with the learned potential PET-MAD choosing the steps (37 atoms): 101 s on 16 vCPUs (AMD EPYC).", "r²SCAN+rVV10 single point of a molecule in the DFT code, with a search for lower electronic states (37 atoms): 54 s on 16 vCPUs (AMD EPYC).", "r²SCAN+rVV10 relaxation, with the learned potential PET-MAD choosing the steps, 10 runs (120 to 157 atoms): 59 to 315 s each on 16 vCPUs (AMD EPYC, Intel Xeon).", "anneals by molecular dynamics, and relaxations with a learned potential, and not DFT, 4 runs (157 atoms): 126 to 170 s each on one shared H100.", "r²SCAN+rVV10 single point, with a search for lower electronic states, 7 runs (120 to 157 atoms): 209 to 847 s each on 16 vCPUs (AMD EPYC, Intel Xeon).", "r²SCAN+rVV10 search for a saddle in the DFT code, with the learned potential PET-MAD choosing the steps, 4 runs (157 atoms): 97 to 382 s each on 16 vCPUs (AMD EPYC, Intel Xeon).", "r²SCAN+rVV10 relaxation of a molecule in the DFT code, with the learned potential PET-MAD choosing the steps (10 atoms): 20 s on 8 vCPUs (AMD EPYC).", "r²SCAN+rVV10 single point of a molecule in the DFT code, with a search for lower electronic states (10 atoms): 21 s on 8 vCPUs (AMD EPYC).", "rev-vdW-DF2 single point, with a search for lower electronic states (120 atoms): 94 s on 16 vCPUs (AMD EPYC).", "optB88-vdW single point, with a search for lower electronic states (120 atoms): 101 s on 16 vCPUs (AMD EPYC).", "HSE06-D3(BJ) single point, with a search for lower electronic states (120 atoms): 448 s on 16 vCPUs (AMD EPYC).", "ωB97M-V single point, with a search for lower electronic states (120 atoms): 2,303 s on 16 vCPUs (Intel Xeon).", "rev-vdW-DF2 single point of a molecule in the DFT code, with a search for lower electronic states (37 atoms): 31 s on 16 vCPUs (AMD EPYC).", "optB88-vdW single point of a molecule in the DFT code, with a search for lower electronic states (37 atoms): 23 s on 16 vCPUs (AMD EPYC).", "HSE06-D3(BJ) single point of a molecule in the DFT code, with a search for lower electronic states (37 atoms): 22 s on one H200.", "ωB97M-V single point of a molecule in the DFT code, with a search for lower electronic states (37 atoms): 55 s on one H200.", "rev-vdW-DF2 single point of a molecule in the DFT code, with a search for lower electronic states (10 atoms): 14 s on 8 vCPUs (AMD EPYC).", "optB88-vdW single point of a molecule in the DFT code, with a search for lower electronic states (10 atoms): 15 s on 8 vCPUs (AMD EPYC).", "HSE06-D3(BJ) single point of a molecule in the DFT code, with a search for lower electronic states (10 atoms): 18 s on 8 vCPUs (AMD EPYC).", "ωB97M-V single point of a molecule in the DFT code, with a search for lower electronic states (10 atoms): 42 s on 8 vCPUs (AMD EPYC).", "rev-vdW-DF2 single points on 6 structures in the DFT code, with a search for lower electronic states (157 atoms): 373 s on 16 vCPUs (AMD EPYC).", "optB88-vdW single points on 6 structures in the DFT code, with a search for lower electronic states (157 atoms): 479 s on 16 vCPUs (AMD EPYC).", "HSE06-D3(BJ) single points on 6 structures in the DFT code, with a search for lower electronic states (157 atoms): 4,851 s on 16 vCPUs (Intel Xeon).", "ωB97M-V single points on 6 structures in the DFT code, with a search for lower electronic states (157 atoms): 15,665 s on 16 vCPUs (Intel Xeon)."]}